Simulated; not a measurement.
{"formula": "Ag4V2O7", "space_group": "Pbca", "property": "relaxed structure and ground state", "method": {"name": "r²SCAN+D4", "program": "dft", "in_general": "The crystal is relaxed with density functional theory in a plane-wave PAW code, using r²SCAN+D4, with spin. That is r²SCAN, a meta-GGA functional, with the D4 correction for dispersion forces. DFT starts from a learned potential's guess (PET-MAD or PET-OMat) where that lies near the starting structure, and from the starting structure too where the guess goes far. A few collinear magnetic orders are tried wherever a moment survives, and the relaxation keeps the starting symmetry unless such an order lowers it. All this is at 0 K, for perfectly ordered crystals, without zero-point energy, spin–orbit coupling or a Hubbard U. D4 adds an attraction between pairs of atoms, whose strength goes by their elements, their numbers of neighbours and their estimated charges, and a term for triples. For many elements the pairs' strength can change abruptly with the number of neighbours, which put steps of up to 40 meV per atom in the energies of their measured crystals as we scaled the cells. Such steps turned up with Be, Na, Mg, K, Ca, Cr, Mn, Fe, Co, Ni, Rb, Sr, Tc, Ru, Pd, In, Sn, Cs, Ba, Eu, Re, Os, Tl and Pb, though seldom with some of them. Smaller ones, of up to about 7 meV per atom, also turned up with some of the other elements, most often Mo and W."}, "values": {"volume_Å3_per_atom": 13.33, "density_g_per_cm3": 6.18, "formation_energy_eV_per_atom": -1.497, "band_gap_eV": 1.61, "least_direct_gap_eV": 1.61, "magnetic_order": "none"}, "structure": {"cell": {"a": 10.804, "b": 13.821, "c": 18.573}, "sites": [["Ag", "8c", 0.0019, 0.147, 0.0914], ["Ag", "8c", -0.0007, 0.6206, 0.9172], ["Ag", "8c", 0.0068, 0.113, 0.4201], ["Ag", "8c", 0.0147, 0.1338, 0.9125], ["Ag", "8c", 0.221, 0.0971, 0.6761], ["Ag", "8c", 0.2494, 0.1212, 0.3307], ["Ag", "8c", 0.2484, 0.1294, 0.8346], ["Ag", "8c", 0.2428, 0.1614, 0.1623], ["V", "8c", 0.0149, 0.7474, 0.7421], ["V", "8c", 0.0171, 0.0192, 0.2424], ["V", "8c", 0.2432, 0.0099, 0.9983], ["V", "8c", 0.2424, 0.7216, 0.5013], ["O", "8c", 0.0096, 0.0808, 0.708], ["O", "8c", 0.0337, 0.626, 0.2104], ["O", "8c", 0.0624, 0.5111, 0.3358], ["O", "8c", 0.0852, 0.7433, 0.3242], ["O", "8c", 0.098, 0.6891, 0.6777], ["O", "8c", 0.1275, 0.6974, -0.0029], ["O", "8c", 0.1307, 0.0942, 0.0066], ["O", "8c", 0.1419, 0.2358, 0.76], ["O", "8c", 0.1584, 0.5095, 0.0698], ["O", "8c", 0.1655, 0.2219, 0.4265], ["O", "8c", 0.1653, 0.6051, 0.501], ["O", "8c", 0.1734, 0.0326, 0.2277], ["O", "8c", 0.1772, 0.2258, 0.5802], ["O", "8c", 0.1825, 0.5141, 0.9169]], "relaxed_in": "r²SCAN+D4", "starting_structure": "a measured one from the Crystallography Open Database", "before_relaxation": {"space_group": "Pbca", "cell": {"a": 10.89, "b": 13.925, "c": 18.82}, "sites": [["Ag", "8c", 0.0009, 0.1409, 0.0898], ["Ag", "8c", 0.0018, 0.6235, 0.9165], ["Ag", "8c", 0.0091, 0.1146, 0.4176], ["Ag", "8c", 0.009, 0.1303, 0.9141], ["Ag", "8c", 0.2228, 0.1011, 0.6733], ["Ag", "8c", 0.2485, 0.1221, 0.3294], ["Ag", "8c", 0.2493, 0.1295, 0.8355], ["Ag", "8c", 0.2488, 0.1576, 0.161], ["V", "8c", 0.0142, 0.7493, 0.743], ["V", "8c", 0.0174, 0.0166, 0.2421], ["V", "8c", 0.2451, 0.0032, 0.9981], ["V", "8c", 0.2446, 0.7291, 0.5012], ["O", "8c", 0.01, 0.0818, 0.7089], ["O", "8c", 0.032, 0.622, 0.2105], ["O", "8c", 0.065, 0.5067, 0.3347], ["O", "8c", 0.085, 0.74, 0.324], ["O", "8c", 0.095, 0.6945, 0.6786], ["O", "8c", 0.127, 0.6926, 0.0009], ["O", "8c", 0.132, 0.0846, 0.0049], ["O", "8c", 0.144, 0.2381, 0.7584], ["O", "8c", 0.159, 0.5031, 0.0694], ["O", "8c", 0.168, 0.232, 0.4251], ["O", "8c", 0.168, 0.6114, 0.5003], ["O", "8c", 0.172, 0.0289, 0.2271], ["O", "8c", 0.172, 0.2333, 0.5783], ["O", "8c", 0.179, 0.5078, 0.9175]]}}, "measured": ["The calculation began from the structure of COD 1007100 (Masse et al., Acta Crystallographica C (39,1983-), 1983)."], "notes_on_the_results": {"notes": ["Relaxed Ag₄V₂O₇: space group Pbca, 208 atoms in the primitive cell, 13.33 Å³ per atom, 6.18 g/cm³", "Neighbours: Ag1 and Ag3 have 5 O at 2.22 to 2.59 Å and 2 Ag at 2.92 to 3.11 Å [more O from 3.05 Å]. Ag2 has 6 O at 2.29 to 2.72 Å and 5 Ag at 2.96 to 3.23 Å. Ag4 has 5 O (2 at 2.21 to 2.22 and 3 at 2.51 to 2.59 Å, the nearest two 174° apart) and 1 Ag at 2.91 Å [distorted AgO₅ trigonal bipyramid]. Ag5 has 6 O at 2.33 to 2.61 Å and 2 Ag at 2.96 and 2.99 Å. Ag6 has 6 O at 2.42 to 2.64 Å and 3 Ag (1 at 3.10, 1 at 3.11 and 1 at 3.18 Å) [AgO₆ trigonal prism; 2 more O at 3.15 to 3.24 Å]. Ag7 has 7 O at 2.33 to 3.11 Å and 3 Ag (1 at 2.91, 1 at 2.99 and 1 at 3.13 Å) [3 more O at 3.43 to 3.47 Å]. Ag8 has 6 O at 2.28 to 2.92 Å and 2 Ag at 2.92 and 3.18 Å [1 more O at 3.27 Å]. V1, V2, V3 and V4 have 4 O at 1.67 to 1.86 Å [VO₄, with angles of 99 to 118°; more O from 2.50 Å]. O1 and O5 have 1 V at 1.69 to 1.70 Å and 3 Ag (2 at 2.21 to 2.39 and 1 at 2.70 to 3.01 Å). O2 and O11 have 2 V at 1.80 to 1.86 Å (125 to 126° apart) and 2 Ag at 2.47 to 2.62 Å. O3, O4, O8, O10, O13 and O14 have 1 V at 1.69 to 1.71 Å and 4 Ag at 2.26 to 2.82 Å. O6 and O7 have 1 V at 1.67 to 1.69 Å and 2 Ag at 2.22 to 2.41 Å. O9 has 1 V at 1.70 Å and 4 Ag (3 at 2.30 to 2.56 and 1 at 2.92 Å). O12 has 1 V at 1.72 Å and 3 Ag (1 at 2.28, 1 at 2.33 and 1 at 2.42 Å). The shortest V–V distance is 3.20 Å and Ag–V 3.26 Å.", "DFT ends in this structure both from the starting structure and from a learned potential's guess.", "Formation energy: −1.497 eV per atom, from fcc Ag (space group Fm-3m), bcc V (space group Im-3m) and O₂ molecules.", "Magnetism: no moments survive from a start with parallel spins.", "Band gap (r²SCAN+D4): 1.61 eV, direct, at Γ."]}, "run_times": {"this_calculation": ["The learned potential PET-OMat, first guess at the structure, which DFT may not use (208 atoms): 1.9 min on 4 vCPUs (AMD EPYC).", "r²SCAN+D4 single point, 3 runs (208 atoms): from 3.7 min (18 k-points) to 5.8 min (4 k-points, spin-polarised) on 16 vCPUs (AMD EPYC), summing to 15 min.", "r²SCAN+D4 relaxation, 3 runs (208 atoms, 4 k-points): from 1.9 min (2 steps) to 10 min (17 steps) on 16 vCPUs (AMD EPYC), summing to 14 min.", "r²SCAN+D4 single point with band energies, 2 runs (208 atoms, 4 k-points): 1.9 min (bands at 5 k-points) and 5.1 min (bands at 20 k-points) on 16 vCPUs.", "Together these used 9.7 vCPU-hours."]}}